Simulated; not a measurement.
{"formula": "Cu13Ge3MoS16", "space_group": "P-43n", "property": "plasma frequency and Fermi velocity", "method": {"name": "r²SCAN", "program": "The DFT code and BoltzTraP2 26.3.1", "known_error": "In our tests on 28 metals, its plasma frequencies missed the measured ones by 13% in the median and were mostly too high, most of all in the magnets Fe and FeSn, at 1.7 and 2.6 times the measured."}, "notes": ["BoltzTraP2 interpolated the bands from 385 irreducible k-points. The sums over the Fermi surface are at 300 K, without spin–orbit coupling. The plasma frequency is Drude's, unscreened. All electrons are taken to have one mean free path λ, which isn't calculated. Correlations that make electrons heavier are left out."], "values": {"plasma_frequency_eV": 1.34, "rms_fermi_velocity_1e5_m_per_s": 1.99, "resistivity_times_mean_free_path_1e-16_ohm_m2": 58.0}, "structure": {"cell": {"a": 10.549}, "sites": [["Cu", "6c", 0.25, 0.5, 0], ["Cu", "8e", 0.2472, 0.2472, 0.2472], ["Cu", "12f", 0.2581, 0, 0], ["Ge", "6d", 0.25, 0, 0.5], ["Mo", "2a", 0, 0, 0], ["S", "8e", 0.3759, 0.3759, 0.3759], ["S", "24i", 0.1216, 0.3737, 0.6286]], "relaxed_in": "r²SCAN", "starting_structure": "a measured one from the Crystallography Open Database"}, "ground_state": {"method": "r²SCAN", "program": "dft", "energy_above_hull_meV_per_atom": 0, "magnetic_order": "none"}, "notes_on_the_results": {"notes": ["On their own k-mesh, these sums have 0.31 states per eV and atom at the Fermi level.", "The remaining notes are on the crystal's structure and ground state.", "The ground state's Fermi level lies less than 0.1 eV below a gap of about 0.7 eV, with 2 holes between them for every 66 atoms."]}, "run_times": {"this_property": ["r²SCAN single point with band energies, 14 runs (66 atoms, 54 k-points): from 50 s (bands at 10 k-points) to 8.7 min (bands at 160 k-points) on 16 vCPUs (AMD EPYC), summing to 83 min.", "BoltzTraP2, band interpolation and Boltzmann transport, 5 runs (66 atoms): from 3 s (13 bands, 10 irreducible k-points) to 8 s (16 bands, 385 irreducible k-points) on 4 vCPUs (AMD EPYC), summing to 20 s.", "Together these used 22 vCPU-hours."]}}